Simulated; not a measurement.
{"formula": "Rb2TbYO4", "space_group": "P-3m1", "property": "point defect", "of": {"defect": "Y on Tb's site"}, "method": {"name": "DD-RSH-CAM supercell at one k-point, with the atoms held where r²SCAN left them after a search in PBEsol, and corrected for its size", "program": "VASP 6.6.1, with our DFT code for the band gap and the permittivities, and pydefect 0.10.1 for the correction"}, "notes": ["Charges from +2 to −2 were calculated, in a supercell of 72 atoms whose images lie 10.5 Å apart. There, at one mean-value k-point, away from Γ, VASP relaxed 15 defect structures with PBEsol, and then, with r²SCAN, the best at each charge that the defect held. A relaxation stops, often at its first step in the second functional, once it is predicted to gain under 4 meV more in the first or 8 meV in the second, and that gain is counted. One that runs out of steps may have up to 50 meV left. The size correction (after Kumagai and Oba) uses a static permittivity of 9.9 to 15.9 by axis.", "A real Tb ion may take a hole itself, and turn tetravalent, so a state or level that has holes on other atoms may not be real.", "An electron that might trap itself beside it wasn't sought. This Y has no valence electron left to give once the defect's charge is 0, so at +2 the further holes are on the host's atoms. Only the nearest neighbours are listed, so longer bonds may be left out.", "In our tests on nine oxides of Zn, Cd or main-group metals, DD-RSH-CAM's gap was always wider than the measured one, by 0.7 eV on average. So this gap may be too wide, and levels may lie nearer one edge or both than is given.", "The remaining notes are on the crystal's structure and ground state.", "Tb is calculated as trivalent, with its 4f electrons held in the core, so their moment and levels are left out. Its PAW file is pslibrary's, regenerated with an added f projector that was set by agreement with VASP.", "Tb's filled 4f level can really lie above the anions' bands, and narrow the gap greatly.", "The gap in r²SCAN is usually too narrow, unless a real 4f level lies inside it."], "caution": "Some of these results are doubtful; see the notes after them.", "values": {"host_band_gap_eV": 6.92, "stable_charges": null, "transition_levels": [{"charges": "+2/+1", "above_valence_band_eV": null, "below_conduction_band_eV": null}, {"charges": "+1/0", "above_valence_band_eV": null, "below_conduction_band_eV": null}]}, "structure": {"cell": {"a": 3.489, "c": 13.017}, "sites": [["Rb", "2d", "1/3", "2/3", 0.2505], ["Tb", "1a", 0, 0, 0], ["Y", "1b", 0, 0, 0.5], ["O", "2d", "1/3", "2/3", 0.5877], ["O", "2d", "1/3", "2/3", 0.9112]], "relaxed_in": "r²SCAN", "starting_structure": "a calculated one from the Open Quantum Materials Database"}, "ground_state": {"method": "r²SCAN", "program": "our DFT code", "energy_above_hull_meV_per_atom": 0, "magnetic_order_without_4f_moments": "none"}, "notes_on_the_results": {"notes": ["VASP then ran DD-RSH-CAM on three of the defect's structures and on the perfect cell, with the atoms held. Those are the states that were stable in r²SCAN or might become so, and the hybrid hasn't tested any other charge. The valence-band top is the perfect cell's highest level, moved by r²SCAN's step from its k-point to the true top, and the gap of 6.9 eV is DD-RSH-CAM's by our DFT code. The 4f electrons of Tb are held in the core, so any band edge, level or trapping that they would bring is left out. DD-RSH-CAM's share of exact exchange falls from 100% at short range to 29% at long range, which is the inverse of the crystal's electronic permittivity, and is half way between at 0.3 Å.", "The study in r²SCAN has these doubts. A hole traps itself beside it by 0.50 eV, and in the perfect crystal by 0.50 eV, so the defect hardly binds it, and the energy and levels at a charge of +1 aren't counted. The hybrid ran only on its structures, so a level beside a charge of +1 isn't settled here either.", "As the Fermi level rises through the gap, the defect's charge seems to go from +2 to +1, then 0. (+2/+1) isn't settled, and came out 1.00 eV above the valence-band top and 5.92 eV below the conduction-band bottom. (+1/0) isn't settled, and came out 1.36 eV above the valence-band top and 5.56 eV below the conduction-band bottom. No negative state was found to be stable in the gap.", "Counting from the valence-band top, the study from r²SCAN's energies, in HSE06's gap of 5.3 eV, has (+1/0) at 0.50 eV. That puts (+1/0) 4.81 eV below HSE06's conduction-band bottom. That study's energy at a charge of +1 isn't plain r²SCAN's, whose self-interaction tends to spread a carrier. The trapped hole's energy is taken from its orbital, as calculated in the same structure without that carrier. Not all of that study's levels are settled.", "At a charge of 0, it has 6 O at 2.31 Å, where Tb had 6 O at 2.32 Å. At a charge of +1, with one unpaired electron and 68% of the atoms' spin on one O, it has 6 O at 2.23 to 2.34 Å, where Tb had 6 O at 2.32 Å. At a charge of +2, it has 6 O at 2.16 to 2.30 Å, where Tb had 6 O at 2.32 Å, and lies 0.4 Å off the site, and 2 O atoms have moved 0.8 Å off their sites, and two O have formed a bond of 1.56 Å.", "At a charge of +1, DD-RSH-CAM leaves a force of 1.3 eV/Å, net of any in the perfect cell, on an atom, so that state might gain up to some tenths of an eV by relaxing. With self-interaction taken out, the study in r²SCAN traps a hole 0.50 eV from the valence-band top, at a charge of +1. Methods can differ by half an eV or more on such a carrier, even on one structure."], "on_the_method": {"known_error": "This sort of defect wasn't checked systematically, but donors' levels deeper than 0.1 eV were 0.4 eV from measured ones on average, and anion vacancies' 0.2 eV."}}, "run_times": {"this_property": ["Our DFT code, r²SCAN DFPT permittivity and Born charges with their ground state (8 atoms, 98 k-points, 128-point k-mesh for the field's response in a reduced basis, 576-point k-mesh for the sum of the electric susceptibility): 2.3 min on 4 vCPUs (Intel Xeon).", "Our DFT code, RPA@r²SCAN dielectric matrix at one q-point with its ground state (8 atoms, 9 k-points, 1,232 empty bands, 150 eV screening cutoff): 8 s on 16 vCPUs (AMD EPYC).", "Our DFT code, DD-RSH-CAM single point (8 atoms, 54 k-points): 22 s on 16 vCPUs (Intel Xeon).", "Our DFT code, DD-RSH-CAM's screened stand-in single point with band energies (8 atoms, 54 k-points, bands at 2 k-points): 42 s on 16 vCPUs (Intel Xeon).", "Our DFT code, r²SCAN single point (8 atoms, 98 k-points): 7 s on 4 vCPUs (Intel Xeon).", "Our DFT code, HSE06 single point with band energies (8 atoms, 54 k-points, bands at 2 k-points): 17 s on 16 vCPUs (AMD EPYC).", "Our DFT code, r²SCAN single point with band energies (8 atoms, 225 k-points, bands at 4 k-points): 11 s on 4 vCPUs (Intel Xeon).", "Our DFT code, r²SCAN DFPT Γ-point phonons, permittivity and Born charges with their ground state (8 atoms, 98 k-points, 128-point k-mesh for the field's response in a reduced basis, 576-point k-mesh for the sum of the electric susceptibility): 57 s on 16 vCPUs (AMD EPYC).", "pydefect, finite-size charge corrections, 19 runs: 2 to 7 s each on 4 vCPUs (AMD EPYC), summing to 49 s.", "Its runs, timed or not, include those on the perfect crystal, and the semilocal search for the defect's structures."]}}